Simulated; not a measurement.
{"formula": "C30H48O", "space_group": "P1", "property": "spin–orbit splittings at the band edges", "method": {"name": "r²SCAN with spin–orbit coupling", "program": "dft", "known_error": "In our tests on 11 semiconductors with no atom heavier than tellurium, r²SCAN's split-off energies were typically 5% under the measured ones (in Carrier and Wei, arXiv:cond-mat/0403409), while its gaps are usually too narrow, and its spin splittings have had only one test against measurement (Sakano et al., arXiv:1205.3005)."}, "notes": ["The bands, and so the gap, were made self-consistent with spin–orbit coupling, with no atom moved.", "Coordinates of k are in the reciprocal axes of the conventional cell.", "The remaining notes are on the crystal's structure and ground state.", "In a crystal of molecules, the gap in r²SCAN+rVV10 was typically 35 to 45% narrower than by G₀W₀ in our tests."], "structure": {"cell": {"a": 6.049, "b": 7.126, "c": 14.975, "alpha": 90.55, "beta": 97.9, "gamma": 113.68}, "sites": [["C", "1a", 0, 0, 0], ["C", "1a", 0.0027, 0.0128, 0.896], ["C", "1a", -0.0022, 0.2123, 0.8566], ["C", "1a", 0.0128, 0.2214, 0.4688], ["C", "1a", 0.035, 0.8051, 0.0276], ["C", "1a", 0.0457, 0.2116, 0.7587], ["C", "1a", 0.092, 0.8009, 0.1304], ["C", "1a", 0.1392, 0.2275, 0.2087], ["C", "1a", 0.1427, 0.9348, 0.6941], ["C", "1a", 0.1799, 0.383, 0.7223], ["C", "1a", 0.2071, 0.3878, 0.0149], ["C", "1a", 0.2022, 0.3983, 0.913], ["C", "1a", 0.2081, 0.3813, 0.6248], ["C", "1a", 0.2273, 0.1906, 0.0452], ["C", "1a", 0.3101, 0.1947, 0.149], ["C", "1a", 0.3191, 0.987, 0.1663], ["C", "1a", 0.3758, 0.8503, 0.4456], ["C", "1a", 0.5656, 0.3649, 0.1765], ["C", "1a", 0.6382, 0.8776, 0.4411], ["C", "1a", 0.629, 0.7038, 0.3778], ["C", "1a", 0.737, 0.8461, 0.7423], ["C", "1a", 0.7568, 0.9843, 0.0266], ["C", "1a", 0.7529, 0.2332, 0.8568], ["C", "1a", 0.7684, 0.8633, 0.5349], ["C", "1a", 0.7821, 0.089, 0.4046], ["C", "1a", 0.8163, 0.8163, 0.8408], ["C", "1a", 0.8083, 0.3791, 0.5606], ["C", "1a", 0.823, 0.0426, 0.6036], ["C", "1a", 0.9387, 0.0104, 0.6995], ["C", "1a", 0.9635, 0.2536, 0.5644], ["H", "1a", 0.0447, 0.3979, 0.0349], ["H", "1a", 0.0713, 0.785, 0.6566], ["H", "1a", 0.1005, 0.3716, 0.4418], ["H", "1a", 0.1225, 0.6644, 0.1484], ["H", "1a", 0.1456, 0.1518, 0.4725], ["H", "1a", 0.1353, 0.3781, 0.1992], ["H", "1a", 0.1851, 0.0226, 0.8881], ["H", "1a", 0.186, 0.7968, 0.9971], ["H", "1a", 0.1856, 0.5399, 0.8925], ["H", "1a", 0.2222, 0.9177, 0.7618], ["H", "1a", 0.2106, 0.2276, 0.2799], ["H", "1a", 0.2643, 0.5295, 0.7616], ["H", "1a", 0.2907, 0.0418, 0.662], ["H", "1a", 0.2786, 0.5383, 0.6032], ["H", "1a", 0.3435, 0.3212, 0.6134], ["H", "1a", 0.3626, 0.5227, 0.0484], ["H", "1a", 0.269, 0.7, 0.4686], ["H", "1a", 0.2856, 0.8623, 0.3787], ["H", "1a", 0.3798, 0.182, 0.0152], ["H", "1a", 0.3782, 0.4085, 0.8973], ["H", "1a", 0.3698, 0.9672, 0.4918], ["H", "1a", 0.5596, 0.5158, 0.1744], ["H", "1a", 0.5332, 0.5535, 0.4034], ["H", "1a", 0.5352, 0.7071, 0.3105], ["H", "1a", 0.6405, 0.3496, 0.2452], ["H", "1a", 0.5805, 0.8875, 0.737], ["H", "1a", 0.6053, 0.9038, 0.9723], ["H", "1a", 0.5941, 0.0888, 0.8383], ["H", "1a", 0.6917, 0.358, 0.1321], ["H", "1a", 0.6523, 0.7475, 0.8727], ["H", "1a", 0.6265, 0.296, 0.5218], ["H", "1a", 0.6468, 0.0412, 0.6145], ["H", "1a", 0.6643, 0.1722, 0.3922], ["H", "1a", 0.6728, 0.6991, 0.7028], ["H", "1a", 0.6585, 0.7177, 0.561], ["H", "1a", 0.7406, 0.2901, 0.923], ["H", "1a", 0.7541, 0.133, 0.0415], ["H", "1a", 0.7145, 0.8989, 0.0863], ["H", "1a", 0.7382, 0.3426, 0.8082], ["H", "1a", 0.7852, 0.4162, 0.6288], ["H", "1a", 0.8279, 0.0654, 0.3388], ["H", "1a", 0.8136, 0.7194, 0.3713], ["H", "1a", 0.8952, 0.7023, 0.8428], ["H", "1a", 0.8715, 0.6675, 0.0013], ["H", "1a", 0.8955, 0.5227, 0.529], ["H", "1a", 0.9398, 0.8538, 0.5253], ["H", "1a", 0.9394, 0.7998, 0.1623], ["H", "1a", 0.9518, 0.1129, 0.1954], ["O", "1a", 0.5022, 0.9708, 0.2032]], "relaxed_in": "r²SCAN+rVV10", "starting_structure": "a measured one from the Crystallography Open Database"}, "values": {"r²SCAN_gap_without_the_coupling_eV": 4.03, "r²SCAN_gap_with_the_coupling_eV": 4.03, "valence_top_at": "Γ", "conduction_bottom_at": "near k = (−0.52, 0.49, 0.42)", "valence_spin_splitting_meV": 0, "valence_spin_splitting_coefficient_α_eV_Å": "under 0.05", "conduction_spin_splitting_meV": 0, "conduction_spin_splitting_coefficient_α_eV_Å": "under 0.05"}, "ground_state": {"method": "r²SCAN+rVV10", "program": "dft", "energy_above_hull_meV_per_atom": 82, "magnetic_order": "none"}, "notes_on_the_results": {"notes": ["Without the coupling, neither edge is a threefold level that lies clear of the other bands, so no split-off energy is given.", "Spins at the valence edge: the band's two branches lie within 1 meV of each other. Near Γ they have no splitting that is linear in k, or one with a coefficient under 0.05 eV Å.", "Spins at the conduction edge: the band's two branches lie within 1 meV of each other. Near the zone-boundary point k = (−0.5, 0.5, 0.5) they have no splitting that is linear in k, or one with a coefficient under 0.05 eV Å.", "The remaining notes are on the crystal's structure and ground state.", "Its volume ends 7% smaller than in the measured structure from which it began. The calculation leaves out thermal and zero-point expansion."]}, "run_times": {"this_property": ["r²SCAN single point, 2 runs (79 atoms): 15 s (24 k-points) and 22 s (72 k-points) on 16 vCPUs.", "r²SCAN single point with band energies, 3 runs (79 atoms, 24 k-points): from 26 s (bands at 15 k-points) to 34 s (bands at 79 k-points) on 16 vCPUs, summing to 87 s.", "r²SCAN+SOC single point with band energies (79 atoms, 24 k-points, with a search for the band edges over many further k-points): 5.3 min on 16 vCPUs (Intel Xeon).", "Together these used 2.0 vCPU-hours."]}}